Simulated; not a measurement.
{"what": "The least recoil energy that knocks HfF off a surface, as in sputtering and in the ion step of plasma atomic layer etching", "surface": "a rearranged form of amorphous HfO₂ with F, then modified (O replaced by 2 F: 1 in the cell, or 0.8 per nm²)", "kick": "It's given to the group HfF, led by its Hf, along the outward normal. All its atoms get the same velocity, whereas a real collision usually hits one. Of a recoil of the Hf alone, only 90% would be the motion of the group as a whole, so its threshold could be quite different.", "series": "Other records change the material, its ending, the modifier, its coverage, the kicked atoms or the angle.", "method": "Born–Oppenheimer molecular dynamics in plane-wave PAW DFT, with r²SCAN in VASP, a cutoff of 400 eV and no dipole correction. It has Γ alone, Gaussian smearing of 0.08 eV, whose free energy it follows, and the PAW files F, H, Hf_pv and O.", "search": "The kicked atoms are given one common velocity, and the rest start still, at 0 K. Velocity Verlet moves them on VASP's forces, with no thermostat and a time step that keeps each move under about 0.1 Å. As bonds stretch, the electrons are solved again from spin-polarised starts, and a lower state is taken. A trial near the threshold then goes back to about where that state became the lower. The energy that it still gains is added to the outward motion of the kicked atoms and their ligands. A trial ends once the leading atom has turned back, or has come clear, with whatever it carries, by 2.5 Å more than the covalent radii's sum and at least 4 Å, or by 0.8 Å less once it's over the whole slab and pulled by under 0.2 eV/Å. One that does neither in 1.6 ps or 700 steps, or that nears the slab's next image, counts as not leaving. One that is clear counts as leaving if it has energy to spare. That is its kinetic energy along the normal, less the binding that remains and the numerical drift of the total energy, of which a hot molecule, or one with atoms that weren't kicked, is charged only its rise's share. The binding comes from the slab and the fragment calculated apart, each neutral and as it stands. Kicks are tried until one that takes it off and one that doesn't lie within 6%. That assumes that a stronger kick never does less, which can fail where the atom runs into others or can take them with it.", "limits": "This is one site and one direction, and counts only the first flight. What leaves is taken to be neutral, and the electrons stay in their lowest state that was found. Their total spin is free to change, which a real flight may be too quick for, and would then cost more. There are no vibrations, which would spread the threshold, and no spin–orbit coupling, which would lower it for a heavy open-shell atom. It isn't the ion energy at which sputtering begins, since an ion passes on only part of its energy, and that has to be turned outwards.", "check_against_measurements": "Three thresholds in r²SCAN were checked against electron-beam damage. A threshold's largest part is the energy to free an atom, which was checked by 24 elements' cohesive energies, without zero-point or spin–orbit terms. In r²SCAN those are a mean of 0.36 eV (6%) off, and the differences between elements 0.51 eV (25%), of which 94% have the right sign. The three thresholds meet the marks that were set beforehand, and those differences miss theirs, of 20%. Neither check has a surface of this sort, so it's unchecked.", "slab": "Hf₂₈F₁₀H₆O₅₄, over 119 Å². The slab was cut from a glass that the learned potential PET-MAD-S 1.6 quenched from the melt, and that r²SCAN+rVV10 relaxed to zero stress. Its lower part is held, and carries three split water molecules. That potential placed the water, and annealed the slab, and r²SCAN+rVV10 then chose among several forms. The top's F atoms took the places of the hydroxyls from four split water molecules. This is one patch of 1.2 nm² of one glass, whose sites differ from each other and from other patches'. All that, and any count in its name, describes the surface as it was first made. A further search with nothing added, on learned potentials and then in DFT, found a rearranged form, which is the start here. Its energy against the first, in eV a cell, is -0.29 in r²SCAN+rVV10, -0.28 in RPBE and -0.23 in rev-vdW-DF2. Back bonds broken: 5 Hf–F and 4 Hf–O. New ones: 3 Hf–O and 4 Hf–F. A real surface needn't have this form. The modified layer is the lowest, in r²SCAN+rVV10 in our DFT code, of those that learned potentials proposed after 5,177 trial structures. A plasma leaves a layer that is less ordered, and often thicker. Its lattice is r²SCAN+rVV10's, from our DFT code. Its free atoms were relaxed in r²SCAN in VASP, to a largest force of 0.03 eV/Å.", "threshold_in_r²SCAN": {"no_threshold": "The search was stopped unfinished, for want of computing time. A kick of 9.703 eV took the Hf off, as HfF₄. The threshold may be lower."}, "the_kicked_atoms": {"about": "In r²SCAN, before the kick. Bonds are judged by distance, up to 1.25 times the covalent radii's sum, but none is counted between a compound's cations, and only one for an H on a non-metal. Bader's charges scatter by about 0.1 e between like atoms.", "kicked_mass_Da": 197.5, "depth_of_the_Hf_under_the_highest_atom_Å": 1.77, "bonds_to_the_rest_Å": {"Hf–O": [2.08, 2.82], "Hf–F": [2.08, 2.1, 2.15, 2.2, 2.24]}, "bonds_within_the_group_Å": {"Hf–F": [1.89]}, "Bader_charges_e": {"the_kicked_Hf": 2.76, "the_whole_group": 2.1, "mean_of_the_atoms_that_hold_it": {"F": -0.73, "O": -1.3}}, "the_slab's_gap_on_these_k_points_eV": 4.28}, "frozen_removal_energy": {"about": "The energy to take the kicked atoms far away with every atom frozen, theirs and the slab's, as single points on the r²SCAN structure. The slab and the free atoms are each neutral, and each the lowest that a few starting spins led to. The other methods start from r²SCAN's electronic states, and only rVV10 has long-range dispersion. Nothing relaxes, so it's more than a desorption energy.", "eV": {"r²SCAN": 20.72, "r²SCAN+rVV10": 21.02, "PBEsol": 20.08, "RPBE": 17.99, "HSE06": 21.31}, "the_methods": "agree that it costs energy", "spread_eV": 3.33, "spread_%_of_r²SCAN's": 16.1, "moments_in_r²SCAN_μB": {"free HfF": 1, "the slab that is left": 2.99}}, "trials_in_r²SCAN": [{"kick_eV": 7.832, "outcome": "the Hf turned back", "after_fs": 524, "steps_calculated": 176, "highest_rise_of_the_group's_centre_Å": 3.26, "drift_of_the_total_energy_%_of_the_kick": 12.2}, {"kick_eV": 8.717, "outcome": "HfF₄ comes clear, but would fall back", "after_fs": 702, "steps_calculated": 236, "highest_rise_of_the_group's_centre_Å": 4.97, "binding_that_remains_eV": 0.0, "spare_eV": -0.08, "drift_of_the_total_energy_%_of_the_kick": 14.2}, {"kick_eV": 9.703, "outcome": "HfF₄ leaves", "after_fs": 415, "steps_calculated": 142, "highest_rise_of_the_group's_centre_Å": 4.41, "binding_that_remains_eV": 0.13, "spare_eV": 0.09, "drift_of_the_total_energy_%_of_the_kick": 8.7}, {"kick_eV": 10.8, "outcome": "HfF₄ leaves", "after_fs": 314, "steps_calculated": 108, "highest_rise_of_the_group's_centre_Å": 4.44, "binding_that_remains_eV": 0.11, "spare_eV": 0.79, "drift_of_the_total_energy_%_of_the_kick": 6.4}, {"kick_eV": 15.55, "outcome": "HfF₅ comes clear, but would fall back", "after_fs": 231, "steps_calculated": 91, "highest_rise_of_the_group's_centre_Å": 5.15, "binding_that_remains_eV": 4.52, "spare_eV": -0.66, "drift_of_the_total_energy_%_of_the_kick": 4.1}, {"kick_eV": 16.41, "outcome": "HfF₅ leaves", "after_fs": 228, "steps_calculated": 92, "highest_rise_of_the_group's_centre_Å": 5.33, "kinetic_energy_along_the_normal_eV": 4.9, "binding_that_remains_eV": 4.19, "spare_eV": 0.28, "drift_of_the_total_energy_%_of_the_kick": 4.1}, {"kick_eV": 17.59, "outcome": "HfF₅ leaves", "after_fs": 173, "steps_calculated": 77, "highest_rise_of_the_group's_centre_Å": 4.39, "kinetic_energy_along_the_normal_eV": 6.22, "binding_that_remains_eV": 4.05, "spare_eV": 1.8, "drift_of_the_total_energy_%_of_the_kick": 3.3}, {"kick_eV": 29.31, "outcome": "HfF₄ leaves", "after_fs": 97, "steps_calculated": 56, "highest_rise_of_the_group's_centre_Å": 3.88, "kinetic_energy_along_the_normal_eV": 16.18, "binding_that_remains_eV": 0.12, "spare_eV": 15.77, "drift_of_the_total_energy_%_of_the_kick": 1.3}], "the_slowest_flight_that_left": {"about": "In r²SCAN, after the kick of 9.703 eV. The rise, the kinetic energy and the pull are along the normal, for the centre of mass of the kicked atoms with any ligands that hung on them, less any that have broken away. Their moment is that within the PAW spheres, which hold only part of it.", "columns": ["fs", "rise_Å", "kinetic_energy_eV", "the_cell's_potential_energy_eV", "pull_back_eV_per_Å", "moment_μB"], "rows": [[17.02, 8.31, 1.24, 4.62, 0.0], [38.02, 1.05, 5.36, 3.14, 5.62, 0.0], [62.02, 1.53, 3.18, 4.24, 2.94, 0.0], [92.02, 2.02, 2.49, 5.19, 2.0, 0.0], [131.02, 2.51, 0.92, 6.23, 3.01, 0.0], [197.68, 3.01, 0.49, 5.53, -0.46, 0.0], [260.68, 3.52, 0.76, 6.16, -0.99, 0.0], [329.68, 4.0, 0.29, 6.86, 1.86, 0.0]], "hardest_pull_eV_per_Å": 5.74, "at_a_rise_of_Å": 0.98, "as_HfF₄_comes_clear": {"angle_from_the_normal_deg": 50, "kinetic_energy_of_its_sideways_motion_eV": 0.71, "kinetic_energy_of_its_rotation_and_vibration_eV": 1.03, "kinetic_energy_of_the_slab_eV": 1.63, "largest_move_of_an_atom_of_the_slab_Å": 1.35}}, "tests_of_the_method": {"The frozen removal energy in r²SCAN on a shifted 2×2 mesh": {"eV": 20.7, "difference_eV": -0.02, "difference_%": -0.1}}, "structure": {"about": "In Å, with atoms counted from 0.", "cell": [[11.045, 0.0, 0.0], [-0.301, 10.819, 0.0], [0.0, 0.0, 26.6]], "symbols": ["O", "O", "O", "Hf", "Hf", "O", "O", "O", "Hf", "O", "Hf", "Hf", "O", "O", "O", "O", "O", "Hf", "O", "Hf", "Hf", "O", "O", "O", "O", "O", "O", "Hf", "O", "O", "Hf", "O", "Hf", "Hf", "O", "Hf", "O", "O", "O", "Hf", "O", "H", "H", "O", "H", "H", "O", "H", "H", "O", "Hf", "O", "O", "O", "O", "O", "Hf", "Hf", "O", "O", "Hf", "O", "O", "Hf", "O", "O", "O", "O", "Hf", "O", "Hf", "O", "Hf", "O", "O", "O", "O", "Hf", "Hf", "Hf", "Hf", "O", "O", "O", "Hf", "O", "O", "Hf", "F", "F", "F", "F", "F", "F", "F", "F", "F", "F"], "positions": [[4.261, 1.958, 4.916], [9.528, 8.735, 4.066], [10.165, 4.413, 4.75], [1.026, 4.792, 4.981], [-0.088, 9.996, 4.558], [4.146, 7.474, 2.655], [6.901, 8.256, 4.61], [1.971, 3.436, 3.627], [3.057, 7.979, 4.209], [5.046, 4.194, 6.951], [2.333, 1.742, 4.914], [5.618, 2.347, 6.356], [9.872, 0.572, 5.287], [7.57, 2.533, 5.751], [1.544, 9.102, 3.87], [0.983, 5.385, 6.872], [2.018, 6.307, 4.3], [8.725, 8.243, 5.782], [9.403, 6.454, 6.39], [8.717, 4.309, 6.109], [5.617, 9.168, 6.042], [10.53, 9.066, 6.431], [4.279, 2.08, 8.061], [5.564, 0.263, 6.567], [1.72, 0.124, 5.932], [3.958, 7.954, 6.117], [6.887, 7.56, 6.973], [8.797, 1.012, 6.78], [7.66, 9.826, 6.836], [9.74, 2.813, 7.216], [-0.152, 6.857, 7.828], [7.726, 4.499, 7.956], [0.732, 10.249, 7.7], [0.517, 3.438, 7.92], [1.548, 3.061, 6.13], [6.206, 5.764, 7.69], [1.466, 8.172, 7.661], [6.846, 1.814, 8.203], [5.192, 9.052, 8.168], [3.387, 7.977, 8.179], [6.962, 5.309, 5.578], [6.879, 6.044, 4.958], [6.892, 8.544, 3.691], [1.034, 0.885, 3.479], [0.503, 1.544, 3.021], [2.618, 3.776, 3.006], [4.565, 9.685, 4.312], [4.377, 10.627, 4.22], [3.936, 6.808, 2.0], [4.202, 6.12, 8.356], [4.122, 3.986, 8.892], [9.341, 8.111, 8.731], [10.034, 0.154, 8.232], [10.322, 5.048, 8.62], [5.937, 4.496, 9.715], [2.816, 10.217, 8.577], [5.156, 0.306, 8.606], [7.334, 8.738, 8.743], [1.009, 1.483, 8.346], [3.95, 2.939, 10.892], [7.534, 3.064, 9.539], [-0.009, 3.153, 10.2], [0.29, 6.948, 9.967], [4.253, 4.933, 12.856], [6.738, 6.899, 9.4], [0.485, 9.861, 9.846], [4.518, 0.198, 10.543], [6.662, 10.528, 9.446], [10.836, 1.036, 10.002], [8.388, 4.368, 10.851], [10.225, 5.182, 10.594], [8.9, 1.673, 10.15], [2.354, 10.26, 10.721], [2.15, 3.963, 9.117], [6.594, 1.954, 10.986], [7.875, 8.942, 10.772], [2.86, 8.079, 10.144], [9.885, 8.537, 10.705], [7.075, 5.92, 11.056], [7.912, 0.169, 11.111], [4.937, 1.575, 11.977], [1.652, 1.287, 11.031], [9.619, 10.539, 11.391], [0.77, 5.082, 11.76], [1.894, 3.424, 11.084], [8.95, 6.697, 11.271], [3.202, 5.354, 11.104], [1.893, 6.916, 11.458], [2.158, 8.949, 12.259], [4.835, 2.915, 13.5], [3.482, 0.407, 12.734], [6.545, 0.156, 12.667], [0.038, 7.877, 12.256], [2.575, 3.697, 13.065], [2.859, 6.529, 13.239], [4.678, 5.427, 14.628], [5.443, 6.668, 12.082], [6.239, 4.516, 12.4]], "held_atoms": [0, 1, 2, 3, 4, 5, 6, 7, 8, 9, 10, 11, 12, 13, 14, 15, 16, 17, 18, 19, 20, 21, 22, 23, 24, 25, 26, 27, 28, 29, 30, 31, 32, 33, 34, 35, 36, 37, 38, 39, 40, 41, 42, 43, 44, 45, 46, 47, 48], "kicked_atoms": [63, 95], "direction_of_the_kick": [0, 0, 1], "moves_of_over_0.2_Å_by_the_end_of_the_trial_at_9.703_eV": {"Hf 63": [0.58, -1.83, 4.69], "O 69": [-0.05, 0.17, 0.12], "Hf 78": [0.2, 0.32, 0.21], "Hf 84": [0.02, 0.21, -0.07], "O 85": [0.21, 0.11, 0.22], "F 88": [0.26, 0.09, 0.03], "F 89": [0.55, -0.2, 0.04], "F 90": [-0.2, 0.42, -0.01], "F 91": [-0.19, -0.05, -0.17], "F 92": [0.12, 0.32, 0.02], "F 93": [0.71, 0.47, 4.33], "F 94": [1.81, -3.86, 6.12], "F 95": [-0.2, -3.73, 1.83], "F 96": [1.07, 0.21, 0.8], "F 97": [0.49, -1.68, 5.25]}}, "run_times": ["r²SCAN relaxation in VASP (98 atoms): 817 s on 16 vCPUs (AMD EPYC).", "single point in VASP (r²SCAN), 11 runs (92 to 98 atoms): 231 to 3,212 s each on 16 vCPUs (AMD EPYC, Intel Xeon).", "single points of a free atom or molecule in VASP, in several spin states (r²SCAN), 8 runs (2 to 6 atoms): 114 to 637 s each on 16 vCPUs (AMD EPYC, Intel Xeon).", "a leg of a r²SCAN trajectory in VASP, 29 runs (98 atoms): 1,515 to 5,402 s each on 16 vCPUs (AMD EPYC, Intel Xeon).", "single points in VASP (r²SCAN, r²SCAN+rVV10, PBEsol, RPBE), 2 runs (96 to 98 atoms): 285 to 2,188 s each on 16 vCPUs (AMD EPYC, Intel Xeon).", "single points of a free atom or molecule in VASP, in several spin states (r²SCAN, r²SCAN+rVV10, PBEsol, RPBE) (2 atoms): 179 s on 16 vCPUs (AMD EPYC).", "r²SCAN single point in VASP, with Bader's charges by critic2 (98 atoms): 283 s on 16 vCPUs (AMD EPYC).", "single points in VASP (r²SCAN, HSE06), 2 runs (96 to 98 atoms): 1,150 to 6,010 s each on 16 vCPUs (Intel Xeon).", "single points of a free atom or molecule in VASP, in several spin states (r²SCAN, HSE06) (2 atoms): 161 s on 16 vCPUs (AMD EPYC)."]}